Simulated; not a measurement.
{"property": "hyperfine couplings of a paramagnetic defect, as ESR and ENDOR would see them", "host": "zinc-blende GaAs", "formula": "GaAs", "defect": "N on a site of As next to a vacancy of Ga", "symbol": "N_As–v_Ga", "charge": -2, "spin_S": "1/2", "method": "Every coupling is calculated by DFT, and not measured, in the plane-wave PAW program VASP 6.6.1 (a patched build), with the tensors as in Szász, Hornos, Marsman and Gali (Phys. Rev. B 88, 075202). Each is under its method's name: the screened hybrid HSE06; DD-PBE0, an unscreened hybrid with a share of 1/ε∞ = 0.086 of exact exchange (with ε∞ from r²SCAN in our DFT code); the meta-GGA r²SCAN; or the GGA PBEsol. With less exact exchange a trapped carrier tends to spread further. The cell has 216 sites, on r²SCAN's lattice from our DFT code, with one mean-value k-point, a cutoff of 400 eV and the PAW files As_GW, Ga_GW and N. The starting structure and the spin came from an earlier search over sites, shapes and spins, in r²SCAN and HSE06 in our DFT code. That state was first relaxed more tightly in HSE06 in that program. HSE06 relaxed it at that spin, aiming at forces under 0.05 eV/Å. Each method was then made self-consistent at that one structure and spin, from HSE06's orbitals. To show the one k-point's error, which is probably smaller in the hybrids, PBEsol was also run on a 2×2×2 Monkhorst–Pack mesh. The contact term includes VASP's perturbative term for the core's polarisation at N, which VASP finds with a GGA's potential in every method. It leaves out the frozen core's polarisation at As and Ga. No quadrupole coupling is given for Ga, as the field gradient there depends too much on the PAW file or on spin–orbit coupling. The calculation is scalar-relativistic, with no spin–orbit coupling, and so has no g shift and no orbital term. It has no vibrations either. Nuclear spins, moments and abundances are from EasySpin's table, after Stone (IAEA INDC(NDS)-0658 and 0650).", "lab_check": "For nuclei other than transition-metal guests' own, the method passed its check against 73 measured couplings of 45 centres: HSE06's median error in a coupling's size was 7%, with 65 within 30%. DD-PBE0's was 7%, r²SCAN's 10% and PBEsol's 19%. HSE06's median error in 16 measured quadrupole couplings' sizes was 8%, and 58 of 71 centres had the point group of their source's model. Signs weren't checked, and many of the measured values were read from abstracts or from others' tables. Another 8 measured centres have no finished calculation.", "known_error": "In tests in HSE06 on a few centres, the largest coupling of the atom with the most spin changed by up to 7% in a cell twice as large (5 centres, in SiC, AlN, Si₃N₄ and HfO₂), by up to 3% with a higher cutoff and finer grids (9 centres), and by under 1% when relaxed further (10). In the first two of those tests, weaker couplings changed by up to 11% and 6%. All of those were at the Γ point. For five more centres in smaller cells of InGaZnO₄, In₂O₃ and ZnO, three of them at a mean-value point, the higher cutoff and finer grids changed none by over 4%. In narrower gaps the spin reaches further, and the errors are larger: for Se⁺ in Si, in PBEsol, 512 sites on a mesh changed the nearest Si's coupling by about 20%, and a weaker one by over a factor of two. Each PAW file was tested on a few small radicals or free ions, against all-electron X2C in PySCF in the same functional, with the coupling's operator by our own code. Each isotope below has VASP's error in a for the worst test with s-like spin, and for the worst with pure p or d spin, whose a comes from polarisation alone, where there was such a test. Those errors are percentages of the all-electron HSE06 value, and a positive one lies on the side away from zero. With p or d spin, much of r²SCAN's and PBEsol's difference from HSE06 in a is this error in the core's treatment, so b and the atoms' spins compare the functionals more fairly. The field gradients weren't tested in that way. Quadrupole couplings of B, Zn, Ga, Ge and In may be somewhat off. Searching 61 defects again, with three times the random moves, found a lower state at 7 of their 183 stable charges (4%).", "definitions": "Couplings are for H = S·A·I, with the state's whole spin S, and include the sign of the isotope's magnetic moment. The isotropic part a is the contact term. The axial part b is half of the dipolar principal value of largest size, so an axial tensor has a + 2b along its axis and a − b across it. At g = 2, 28.0 MHz splits a line by 1 mT. Vzz is the electric field gradient's principal value of largest size, and η is |Vxx − Vyy|/|Vzz|. In the methods other than HSE06, b and Vzz are from the principal values whose axes lie nearest to HSE06's. An atom's spin is the net spin, in electrons, of all the space that is nearer to it than to any other atom, so a vacancy's is shared among its neighbours. The parts by angular momentum are those within its PAW sphere, which misses much of a diffuse orbital and can take in some of a neighbour's. Places are in Å from the defect's middle. They and the axes are in the Cartesian frame of the primitive cell below. A small v is a vacancy.", "notes": ["In PBEsol on the mesh a level is partly filled, or a filled one lies above an empty one, so there the state isn't a gapped ground state at this spin.", "The energy changes little in HSE06 as the spin is shared otherwise among its atoms, so a real centre may share it otherwise, or show an average."], "structure_in_HSE06": {"in_words": "One N lies 0.48 Å from a 4-fold site of As, with 3 Ga at 1.92 Å. A 4-fold site of Ga is empty, 2.94 Å from the N.", "atoms_as_element_x_y_z_spin": ["N 0.85 -0.85 -0.85 0.00", "Ga 1.78 0.52 -1.81 0.00", "Ga 1.78 -1.81 0.52 0.00", "Ga -0.53 -1.80 -1.79 0.00", "As -2.06 2.13 -0.36 0.04", "As -2.06 -0.36 2.14 0.04", "As 0.52 2.27 2.28 0.55"]}, "spin_on_all_atoms_by_element": {"HSE06": {"As": 0.87, "Ga": 0.12, "N": 0.0}, "DD-PBE0": {"As": 0.85, "Ga": 0.14, "N": 0.01}, "r²SCAN": {"As": 0.87, "Ga": 0.13, "N": 0.01}, "PBEsol": {"As": 0.83, "Ga": 0.16, "N": 0.01}, "PBEsol on the mesh": {"As": 0.82, "Ga": 0.17, "N": 0.01}}, "isotopes": {"¹⁴N": {"I": "1", "γ/2π_MHz/T": 3.078, "Q_barn": 0.02044, "natural_abundance_percent": 99.632, "tests_on_radicals": {"with s-like spin": {"all_electron_a_in_HSE06_MHz": 127, "VASP's_error_percent": {"HSE06": 2, "r²SCAN": 13, "PBEsol": 5}}, "with pure p spin": {"all_electron_a_in_HSE06_MHz": 26.2, "VASP's_error_percent": {"HSE06": 6, "r²SCAN": 67, "PBEsol": 22}}, "VASP's_error_in_b_in_HSE06_percent": 3}}, "⁷⁵As": {"I": "3/2", "γ/2π_MHz/T": 7.315, "Q_barn": 0.314, "natural_abundance_percent": 100.0, "tests_on_radicals": {"with s-like spin": {"all_electron_a_in_HSE06_MHz": 1127, "VASP's_error_percent": {"HSE06": 2, "r²SCAN": -3, "PBEsol": 3}}, "with pure p spin": {"all_electron_a_in_HSE06_MHz": -25.0, "VASP's_error_percent": {"HSE06": 43, "r²SCAN": 218, "PBEsol": -30}}, "VASP's_error_in_b_in_HSE06_percent": 1}}, "⁶⁹Ga": {"I": "3/2", "γ/2π_MHz/T": 10.248, "Q_barn": 0.171, "natural_abundance_percent": 60.108, "tests_on_radicals": {"with s-like spin": {"all_electron_a_in_HSE06_MHz": 1783, "VASP's_error_percent": {"HSE06": 1, "r²SCAN": -4, "PBEsol": 1}}, "with pure p spin": {"all_electron_a_in_HSE06_MHz": -310, "VASP's_error_percent": {"HSE06": 6, "r²SCAN": 39, "PBEsol": 2}}, "VASP's_error_in_b_in_HSE06_percent": 3}}}, "about_the_shells": "No symmetry was imposed on the runs. The approximate point group has those of the crystal's operations that keep the nearby atoms within 0.07 Å (0.2 Å in a flexible network, if its bonds match), and the main spins and their couplings within 15%, in HSE06 or on a mesh if one was run. Spins and tensors are averaged over it, since the supercell and its k-point often have less symmetry than the defect. Where they split like nuclei by more than that, the group found is too low. A shell is the nuclei of one element that lie about as far from the defect's middle and whose principal values match within about 5% of the largest, by symmetry or by chance. Its values are their mean, and its place, neighbours and axis are those of one of them. Only the defect's own atoms, those with the most spin and the most strongly coupled are given, and none that lies nearly as close to the defect's image in the next cell. The values are for one frozen structure, whose spin can be gathered on fewer atoms than ESR finds. A real centre that hops or tunnels between like distortions shows their average, and one on another of the host's sites may differ.", "approximate_point_group": "Cs", "shells": [{"nucleus": "¹⁴N", "count": 1, "role": "the defect's own", "place_Å": "0.85 -0.85 -0.85", "from_the_nearest_atom_with_the_most_spin_Å": 4.43, "neighbours": "3 Ga at 1.92 Å", "spin_on_each_atom": {"HSE06": 0.004, "DD-PBE0": 0.006, "r²SCAN": 0.006, "PBEsol": 0.008, "PBEsol on the mesh": 0.007}, "spin_in_its_sphere_in_HSE06": {"p": 0.003}, "isotropic_a_MHz": {"HSE06": 0.1, "DD-PBE0": 0.12, "r²SCAN": 0.35, "PBEsol": 0.18, "PBEsol on the mesh": 0.11}, "core's_part_of_a_in_HSE06_MHz": -0.2, "axial_b_MHz": {"HSE06": 0.22, "DD-PBE0": 0.3, "r²SCAN": 0.31, "PBEsol": 0.39, "PBEsol on the mesh": 0.21}, "principal_values_in_HSE06_MHz": [0.54, -0.13, -0.12], "axis_of_b_in_HSE06": "0.10 0.70 0.70", "quadrupole_coupling_eQVzz/h_MHz": {"HSE06": -3.65, "DD-PBE0": -3.5, "r²SCAN": -3.49, "PBEsol": -3.29, "PBEsol on the mesh": -3.24}, "η_in_HSE06": 0.03}, {"nucleus": "⁷⁵As", "count": 1, "role": "the one with the most spin in HSE06", "place_Å": "0.52 2.27 2.28", "neighbours": "3 Ga at 2.44 to 2.45 Å", "spin_on_each_atom": {"HSE06": 0.549, "DD-PBE0": 0.45, "r²SCAN": 0.485, "PBEsol": 0.362, "PBEsol on the mesh": 0.36}, "spin_in_its_sphere_in_HSE06": {"s": 0.019, "p": 0.272, "d": -0.001}, "isotropic_a_MHz": {"HSE06": 338, "DD-PBE0": 259, "r²SCAN": 301, "PBEsol": 232, "PBEsol on the mesh": 234}, "axial_b_MHz": {"HSE06": 181, "DD-PBE0": 149, "r²SCAN": 162, "PBEsol": 119, "PBEsol on the mesh": 118}, "principal_values_in_HSE06_MHz": [699, 157, 157], "axis_of_b_in_HSE06": "0.60 0.57 0.57", "quadrupole_coupling_eQVzz/h_MHz": {"HSE06": 107, "DD-PBE0": 71.6, "r²SCAN": 78.5, "PBEsol": 42.7, "PBEsol on the mesh": 45.9}, "η_in_HSE06": 0.09}, {"nucleus": "⁷⁵As", "count": 2, "place_Å": "-2.06 2.13 -0.36", "from_the_nearest_atom_with_the_most_spin_Å": 3.69, "neighbours": "3 Ga at 2.42 to 2.44 Å", "spin_on_each_atom": {"HSE06": 0.044, "DD-PBE0": 0.05, "r²SCAN": 0.047, "PBEsol": 0.049, "PBEsol on the mesh": 0.054}, "spin_in_its_sphere_in_HSE06": {"s": 0.006, "p": 0.021}, "isotropic_a_MHz": {"HSE06": 123, "DD-PBE0": 109, "r²SCAN": 126, "PBEsol": 95.2, "PBEsol on the mesh": 109}, "axial_b_MHz": {"HSE06": 13.6, "DD-PBE0": 15.1, "r²SCAN": 14.7, "PBEsol": 14.6, "PBEsol on the mesh": 15.3}, "principal_values_in_HSE06_MHz": [150, 110, 109], "axis_of_b_in_HSE06": "0.70 -0.28 0.66", "quadrupole_coupling_eQVzz/h_MHz": {"HSE06": -43.3, "DD-PBE0": -39.0, "r²SCAN": -41.3, "PBEsol": -35.2, "PBEsol on the mesh": -36.6}, "η_in_HSE06": 0.17}, {"nucleus": "⁷⁵As", "count": 2, "place_Å": "3.38 2.25 5.08", "from_the_nearest_atom_with_the_most_spin_Å": 4.0, "neighbours": "4 Ga at 2.45 to 2.48 Å", "spin_on_each_atom": {"HSE06": 0.043, "DD-PBE0": 0.044, "r²SCAN": 0.044, "PBEsol": 0.042, "PBEsol on the mesh": 0.039}, "spin_in_its_sphere_in_HSE06": {"s": 0.002, "p": 0.025}, "isotropic_a_MHz": {"HSE06": 31.4, "DD-PBE0": 25.0, "r²SCAN": 34.2, "PBEsol": 25.3, "PBEsol on the mesh": 25.6}, "axial_b_MHz": {"HSE06": 17.0, "DD-PBE0": 16.9, "r²SCAN": 17.4, "PBEsol": 15.8, "PBEsol on the mesh": 14.6}, "principal_values_in_HSE06_MHz": [65.4, 14.9, 13.9], "axis_of_b_in_HSE06": "0.65 0.40 0.65", "quadrupole_coupling_eQVzz/h_MHz": {"HSE06": 10.7, "DD-PBE0": 9.75, "r²SCAN": 9.69, "PBEsol": 8.18, "PBEsol on the mesh": 7.82}, "η_in_HSE06": 0.26}, {"nucleus": "⁶⁹Ga", "count": 2, "place_Å": "-3.56 -1.88 0.93", "from_the_nearest_atom_with_the_most_spin_Å": 5.97, "neighbours": "4 As at 2.45 to 2.49 Å", "spin_on_each_atom": {"HSE06": 0.019, "DD-PBE0": 0.02, "r²SCAN": 0.02, "PBEsol": 0.02, "PBEsol on the mesh": 0.019}, "spin_in_its_sphere_in_HSE06": {"s": 0.003, "p": 0.013, "d": 0.002}, "isotropic_a_MHz": {"HSE06": 48.3, "DD-PBE0": 43.3, "r²SCAN": 47.4, "PBEsol": 41.4, "PBEsol on the mesh": 47.4}, "axial_b_MHz": {"HSE06": 5.84, "DD-PBE0": 6.2, "r²SCAN": 6.45, "PBEsol": 5.96, "PBEsol on the mesh": 5.48}, "principal_values_in_HSE06_MHz": [59.9, 42.6, 42.2], "axis_of_b_in_HSE06": "0.51 0.57 0.65"}, {"nucleus": "⁷⁵As", "count": 1, "place_Å": "0.56 5.09 5.09", "from_the_nearest_atom_with_the_most_spin_Å": 3.98, "neighbours": "4 Ga at 2.45 to 2.47 Å", "spin_on_each_atom": {"HSE06": 0.041, "DD-PBE0": 0.042, "r²SCAN": 0.042, "PBEsol": 0.04, "PBEsol on the mesh": 0.037}, "spin_in_its_sphere_in_HSE06": {"s": 0.002, "p": 0.024}, "isotropic_a_MHz": {"HSE06": 25.1, "DD-PBE0": 19.2, "r²SCAN": 27.8, "PBEsol": 20.1, "PBEsol on the mesh": 21.5}, "axial_b_MHz": {"HSE06": 16.3, "DD-PBE0": 16.4, "r²SCAN": 16.8, "PBEsol": 15.6, "PBEsol on the mesh": 14.2}, "principal_values_in_HSE06_MHz": [57.6, 9.3, 8.27], "axis_of_b_in_HSE06": "0.41 0.65 0.65", "quadrupole_coupling_eQVzz/h_MHz": {"HSE06": 6.41, "DD-PBE0": 5.17, "r²SCAN": 5.35, "PBEsol": 3.33, "PBEsol on the mesh": 3.93}, "η_in_HSE06": 0.39}, {"nucleus": "⁶⁹Ga", "count": 1, "place_Å": "-0.89 3.68 3.68", "from_the_nearest_atom_with_the_most_spin_Å": 2.44, "neighbours": "4 As at 2.44 to 2.47 Å", "spin_on_each_atom": {"HSE06": 0.011, "DD-PBE0": 0.012, "r²SCAN": 0.009, "PBEsol": 0.013, "PBEsol on the mesh": 0.012}, "spin_in_its_sphere_in_HSE06": {"s": -0.003, "d": 0.008}, "isotropic_a_MHz": {"HSE06": -52.0, "DD-PBE0": -37.8, "r²SCAN": -38.1, "PBEsol": -23.1, "PBEsol on the mesh": -22.5}, "axial_b_MHz": {"HSE06": 3.07, "DD-PBE0": 2.86, "r²SCAN": 2.63, "PBEsol": 2.6, "PBEsol on the mesh": 2.24}, "principal_values_in_HSE06_MHz": [-56.8, -53.3, -45.8], "axis_of_b_in_HSE06": "-0.48 0.62 0.62"}, {"nucleus": "⁶⁹Ga", "count": 2, "place_Å": "1.94 3.64 0.82", "from_the_nearest_atom_with_the_most_spin_Å": 2.45, "neighbours": "4 As at 2.45 to 2.48 Å", "spin_on_each_atom": {"HSE06": 0.019, "DD-PBE0": 0.019, "r²SCAN": 0.016, "PBEsol": 0.018, "PBEsol on the mesh": 0.019}, "spin_in_its_sphere_in_HSE06": {"s": -0.002, "p": 0.005, "d": 0.009}, "isotropic_a_MHz": {"HSE06": -32.6, "DD-PBE0": -19.4, "r²SCAN": -20.8, "PBEsol": -5.99, "PBEsol on the mesh": -7.32}, "axial_b_MHz": {"HSE06": 5.08, "DD-PBE0": 4.61, "r²SCAN": 4.49, "PBEsol": 3.96, "PBEsol on the mesh": 4.25}, "principal_values_in_HSE06_MHz": [-39.6, -35.8, -22.5], "axis_of_b_in_HSE06": "-0.58 -0.56 0.59"}], "agreement_between_methods": {"about": "Each is against HSE06. The overlap is 1 − Σ|s − s′|/Σ(|s| + |s′|) over all atoms, and is 1 where their spins are the same. The counts and the mean are over the shells above that have a principal value of 5 MHz or more in HSE06, and the mean is of the changes' sizes, in the principal value whose axis lies nearest to that of HSE06's largest.", "DD-PBE0": {"overlap_of_the_atoms'_spins": 0.9, "shells_with_the_same_sign_of_a": "7 of 7", "same_strongest_shell": true, "mean_change_in_the_largest_principal_value_percent": 17}, "r²SCAN": {"overlap_of_the_atoms'_spins": 0.93, "shells_with_the_same_sign_of_a": "7 of 7", "same_strongest_shell": true, "mean_change_in_the_largest_principal_value_percent": 12}, "PBEsol": {"overlap_of_the_atoms'_spins": 0.81, "shells_with_the_same_sign_of_a": "7 of 7", "same_strongest_shell": true, "mean_change_in_the_largest_principal_value_percent": 30}}, "host_crystal": {"space_group": "F-43m", "primitive_cell_Å": ["2.8340 -2.8341 0.0000", "-2.8340 0.0000 -2.8340", "2.8340 2.8341 0.0000"], "supercell_matrix": [[3, 6, 3], [3, 0, 3], [3, 0, -3]], "nearest_image_Å": 17}, "run_times": ["a rough start in PBEsol or PBEsol+U, an HSE06 relaxation, and the couplings in HSE06 and then in the three other methods, and in PBEsol on a mesh, in VASP (215 atoms): 10,743 s on 32 vCPUs (Intel Xeon)."]}